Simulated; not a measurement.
{"formula": "CuScS2", "space_group": "P3m1", "property": "lattice thermal conductivity", "of": {"temperature_K": 300}, "method": {"name": "the phonons' Boltzmann equation with three-phonon, four-phonon and isotope scattering, and wave-like tunnelling between branches, on forces from r²SCAN", "program": "The DFT code, phono3py 4.13 and FourPhonon 1.3, with our own scripts for the force constants", "known_error": "In our test of r²SCAN near 300 K on 44 crystals that are bonded in three dimensions, it lay typically 13% above single crystals' measured values and 50% above polycrystals', and one in ten was off by a factor of 2."}, "notes": ["The conductivity is a mean over directions, for the perfect lattice as it is at 0 K, whether or not that survives to this temperature.", "The force constants were fitted to the forces in 150 randomly displaced supercells, with Born charges found by perturbation theory with r²SCAN.", "The strongest bonds set the cubic forces' share, which says little of a loosely held atom.", "The carriers' medians are weighted by the heat that each mode carries, and that of the free path needn't be the product of the other two. These medians follow whichever modes still carry the heat, so more scattering can raise them.", "Branches are counted from the lowest at each wavevector.", "The phonons' mesh has 3,971 wavevectors, and a listed mode's share of the heat is that of all its equivalent wavevectors together. The modes nearest Γ also stand for the longer waves that the mesh misses, so their shares, and those of the lowest frequencies, depend on the mesh.", "Tunnelling between branches is in the conductivity, and is left out of the shares of the heat and of the medians.", "The grains' walls are taken to scatter every phonon. The values by axis within one grain have the bulk crystal's tunnelling.", "An element's sites are numbered in the order in which the structure lists them.", "Wavevectors q are in the reciprocal axes of the conventional cell.", "The remaining notes are on the crystal's structure and ground state.", "r²SCAN puts Cu's and Ag's filled d levels too high, so such a compound's gap is typically 0.6 to 1.1 eV too narrow, and can close."], "values": {"conductivity_W_per_m_K": 4.4, "conductivity_by_axis_W_per_m_K": {"a": 4.8, "b": 4.8, "c": 3.6}, "isotopically_pure_conductivity_W_per_m_K": 4.4, "conductivity_in_100_nm_grains_W_per_m_K": 2.6, "conductivity_by_axis_within_one_100_nm_grain_W_per_m_K": {"a": 3.0, "b": 3.0, "c": 1.7}, "frequency_below_which_heat_is_carried_in_100_nm_grains_cm-1": {"50%": 65, "90%": 196}, "percent_of_heat_by_the_lowest_three_branches_in_100_nm_grains": 76, "lattice_thermal_diffusivity_mm2_per_s": 2.1, "isochoric_heat_capacity_MJ_per_m3_K": 2.08, "heat_carriers": {"median_free_path_nm": 63, "median_speed_km_per_s": 3.0, "median_lifetime_ps": 18, "percent_of_heat_capacity_that_carries_half_the_heat": 0.44}, "frequency_below_which_heat_is_carried_cm-1": {"50%": 44, "90%": 136}, "percent_of_heat_by_frequency_cm-1": {"0 to 25": 18, "25 to 50": 37, "50 to 75": 18, "75 to 100": 9, "100 to 125": 5, "125 to 150": 3, "150 to 175": 2, "175 to 200": 1, "200 to 225": 1, "over 225": 5}, "percent_of_heat_by_branch": {"1": 34, "2": 32, "3": 20, "4": 2, "5": 6, "6": 1, "7 to 12": 5}, "modes_that_carry_the_most_heat": [{"branch": 1, "at": "q = (1/19, 0, 0)", "equivalent_wavevectors": 6, "frequency_cm-1": 15, "speed_km_per_s": 3.0, "lifetime_ps": 220, "percent_of_heat": 7.1}, {"branch": 3, "at": "q = (1/19, 0, 0)", "equivalent_wavevectors": 6, "frequency_cm-1": 34, "speed_km_per_s": 6.0, "lifetime_ps": 30, "percent_of_heat": 4.1}, {"branch": 2, "at": "q = (1/19, 0, 0)", "equivalent_wavevectors": 6, "frequency_cm-1": 19, "speed_km_per_s": 3.5, "lifetime_ps": 77, "percent_of_heat": 3.5}, {"branch": 1, "at": "q = (1/19, 0, 1/11)", "equivalent_wavevectors": 6, "frequency_cm-1": 21, "speed_km_per_s": 2.9, "lifetime_ps": 110, "percent_of_heat": 3.1}, {"branch": 3, "at": "q = (0, 0, 1/11)", "equivalent_wavevectors": 2, "frequency_cm-1": 32, "speed_km_per_s": 6.2, "lifetime_ps": 59, "percent_of_heat": 2.9}, {"branch": 2, "at": "q = (1/19, 0, 1/11)", "equivalent_wavevectors": 6, "frequency_cm-1": 26, "speed_km_per_s": 3.5, "lifetime_ps": 60, "percent_of_heat": 2.4}, {"branch": 2, "at": "q = (0, 0, 1/11)", "equivalent_wavevectors": 2, "frequency_cm-1": 14, "speed_km_per_s": 2.6, "lifetime_ps": 260, "percent_of_heat": 2.3}, {"branch": 1, "at": "q = (0, 0, 1/11)", "equivalent_wavevectors": 2, "frequency_cm-1": 14, "speed_km_per_s": 2.6, "lifetime_ps": 260, "percent_of_heat": 2.3}], "heat_capacity_weighted_anharmonic_linewidth_percent_of_frequency": 3.3, "cubic_forces_at_classical_thermal_displacements_percent_of_harmonic": 21, "four_phonon_percent_of_heat_carrying_phonons_scattering": 11, "tunnelling_percent_of_conductivity": 4}, "structure": {"cell": {"a": 3.735, "c": 5.997}, "sites": [["Cu", "1a", 0, 0, 0], ["Sc", "1b", "1/3", "2/3", 0.3989], ["S", "1a", 0, 0, 0.6232], ["S", "1c", "2/3", "1/3", 0.1401]], "relaxed_in": "r²SCAN", "starting_structure": "a measured one from the Crystallography Open Database"}, "ground_state": {"method": "r²SCAN", "program": "dft", "energy_above_hull_meV_per_atom": 0, "magnetic_order": "none"}, "notes_on_the_results": {"notes": ["The conductivity would be 13% higher without four-phonon scattering, and 1% lower in the relaxation-time approximation.", "Our own correction for the longest sound waves, which phono3py's mesh samples poorly, gives 14% of the conductivity.", "Tunnelling isn't calculated again for the mean values without four-phonon scattering, with one isotope of each element and in grains, but is held at 0.16 W/(m K).", "By the fitted force constants, the lowest optical mode at Γ is 101 cm⁻¹, moving the atoms mostly perpendicular to c, with 51% of its kinetic energy on Cu, 30% on Sc and 18% on S (18% on S1); and the lowest mode of the waves that double the cell, at A, is 49 cm⁻¹, moving the atoms mostly perpendicular to c, with 49% of its kinetic energy on Cu, 29% on S (16% on S2 and 13% on S1) and 22% on Sc.", "A separate calculation of its harmonic spectrum, by frozen waves, found no imaginary mode at its own wavevectors."]}, "run_times": {"this_property": ["Drawing of randomly displaced supercells: 1 s on 4 vCPUs (AMD EPYC).", "r²SCAN single point, 144 runs: from 9 s (16 atoms, 3×3×3 k-mesh) to 29 s (28 atoms, 20 k-points) on 4 vCPUs (AMD EPYC), summing to 43 min.", "r²SCAN single point, 10 runs (32 atoms): from 13 s (18 k-points) to 21 s (36 k-points) on 16 vCPUs (AMD EPYC), summing to 2.6 min.", "r²SCAN DFPT permittivity and Born charges with their ground state (4 atoms, 243 k-points, further k-points of its own for the field's response): 18 s on 4 vCPUs (AMD EPYC).", "phono3py and FourPhonon, phonon Boltzmann transport with three-phonon scattering and randomly sampled four-phonon processes, after a fit of force constants to given forces (4 atoms, 3,971 three-phonon q-points): 3.5 min on 16 vCPUs (AMD EPYC).", "Together these used 4.5 vCPU-hours."]}}